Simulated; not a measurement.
{"formula": "Al8BC5", "space_group": "R-3m", "property": "plasma frequency and Fermi velocity", "method": {"name": "r²SCAN", "program": "The DFT code and BoltzTraP2 26.3.1", "known_error": "In our tests on 28 metals, its plasma frequencies missed the measured ones by 13% in the median and were mostly too high, most of all in the magnets Fe and FeSn, at 1.7 and 2.6 times the measured."}, "notes": ["BoltzTraP2 interpolated the bands from 968 irreducible k-points. The sums over the Fermi surface are at 300 K, without spin–orbit coupling. The plasma frequency is Drude's, unscreened. All electrons are taken to have one mean free path λ, which isn't calculated. Correlations that make electrons heavier are left out."], "structure": {"cell": {"a": 3.365, "c": 50.509}, "sites": [["Al", "6c", 0, 0, 0.0658], ["Al", "6c", 0, 0, 0.147], ["Al", "6c", 0, 0, 0.3547], ["Al", "6c", 0, 0, 0.4355], ["B", "3a", 0, 0, 0], ["C", "3b", 0, 0, 0.5], ["C", "6c", 0, 0, 0.1091], ["C", "6c", 0, 0, 0.3933]], "relaxed_in": "r²SCAN", "starting_structure": "a calculated one from the Materials Project"}, "values": {"plasma_frequency_eV": 2.52, "rms_fermi_velocity_1e5_m_per_s": 3.38, "resistivity_times_mean_free_path_1e-16_ohm_m2": 34.7, "lowest_plasma_frequency_eV": 0.65, "highest_plasma_frequency_eV": 3.05, "resistivity_times_mean_free_path_along_best_axis_1e-16_ohm_m2": 24.5, "resistivity_times_mean_free_path_along_worst_axis_1e-16_ohm_m2": 203}, "ground_state": {"method": "r²SCAN", "program": "dft", "energy_above_hull_meV_per_atom": 59, "magnetic_order": "none"}, "notes_on_the_results": {"notes": ["The plasma frequency is 3.05 eV in the ab plane and 0.65 along c, with a root mean square of 2.52. On their own k-mesh, these sums have 0.25 states per eV and atom at the Fermi level.", "The resistivity times λ is 24.5 × 10⁻¹⁶ Ω m² in the ab plane and 203 along c, with a harmonic mean of 34.7."]}, "run_times": {"this_property": ["r²SCAN single point with band energies, 7 runs (14 atoms, 361 k-points): from 6 s (bands at 52 k-points) to 21 s (bands at 968 k-points) on 16 vCPUs (AMD EPYC), summing to 75 s.", "BoltzTraP2, band interpolation and Boltzmann transport, 4 runs (14 atoms, 7 bands): from 5 s (52 irreducible k-points) to 8 s (968 irreducible k-points) on 4 vCPUs, summing to 25 s.", "Together these used 22 vCPU-minutes."]}}